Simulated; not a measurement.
{"formula": "LaY2Ni4Al2", "space_group": "C2/m", "property": "optical response and colour of a metal", "method": {"name": "r²SCAN", "program": "dft", "known_error": "In our tests on 21 metals, its reflectance near 633 nm missed the measured one by 4 percentage points in the median, but by 19 to 28 in copper, TiN and AuAl₂, and in an earlier test by 38 in VN."}, "notes": ["The spectrum is that of independent particles, without local fields or spin–orbit coupling. The free electrons' damping isn't calculated, but taken as 0.1 eV. The transitions between bands are smeared by 0.1 eV, and their lifetimes, which would smooth peaks and dips, are left out.", "A reflectance is a flat surface's at normal incidence, and the colour is that of its mirror reflection in daylight. They and ε are means over polarisations. The film is free-standing and has that mean ε, and the sunlight is AM1.5G. The sphere is far smaller than the wavelength, and a value for a range is a mean over photon energy.", "r²SCAN misplaces the f levels of La, so the transitions from or to them are unreliable.", "The lowest plasmon is taken as the first energy at which ε₁ rises through zero with an ε₂ under 2, or under 5 if that zero is sharp. The strongest peak of energy loss can lie far higher. Over 8 eV ε₁ often grazes zero, so the plasmon can be many eV wide, and another zero could have counted. Its energy hasn't been tested against measurement."], "values": {"unscreened_plasma_energy_of_free_electrons_eV": 3.21, "least_unscreened_plasma_energy_over_polarisations_eV": 2.34, "polarisation_of_plasmon_and_onset": "in the direction in which the crystal conducts best", "lowest_plasmon_eV": 13.04, "interband_onset_eV": null, "reflectance_percent": {"450 nm": 51, "550 nm": 55, "633 nm": 57, "650 nm": 58}, "permittivity_at_633_nm": {"ε1": -4.7, "ε2": 17}, "interband_ε2": {"0.5 eV": 80, "0.75 eV": 46, "1 eV": 33, "1.25 eV": 28, "1.5 eV": 22, "2 eV": 17, "3 eV": 12, "5 eV": 5.3}, "plasmonic_quality_−ε1/ε2_at_633_nm": 0.27, "colour_CIELAB": {"L*": 79, "a*": 1, "b*": 4, "C*": 4}, "sunlight_absorbed_by_an_opaque_piece_percent": 39, "daylight_through_a_10_nm_film_percent": 28, "width_of_hyperbolic_range_eV": 0.0, "absorption_of_a_small_sphere_in_water_um2_per_um3": {"400 to 700 nm": 19, "700 to 1350 nm": 5.6}, "mean_interband_ε2_from_800_to_2500_nm": 38}, "structure": {"cell": {"a": 10.029, "b": 4.153, "c": 8.114, "beta": 98.19}, "sites": [["La", "2a", 0, 0, 0], ["Y", "4i", 0.374, 0, 0.6149], ["Ni", "4i", 0.0862, 0, 0.6307], ["Ni", "4i", 0.2603, 0, 0.9116], ["Al", "4i", 0.3205, 0, 0.2201]], "relaxed_in": "r²SCAN", "starting_structure": "a calculated one from the Open Quantum Materials Database"}, "ground_state": {"method": "r²SCAN", "program": "dft", "energy_above_hull_meV_per_atom": 0, "magnetic_order": "none"}, "notes_on_the_results": {"notes": ["The free electrons' plasma energy is 3.21 eV (4.2 along b, 2.9 nearly perpendicular to the bc plane and 2.3 at 5° from c). The plasmon is given for light polarised in the direction in which the crystal conducts best. That polarisation's ε₁ first rises through zero at 4.83 eV, but with an ε₂ of 4.3 that is too damped to count as a plasmon. With such a loss a zero counts only if its width is under a fifth of its energy, and this one's width is 1.20 eV. The lowest zero that is sharp, or has little loss, is the plasmon at 13.04 eV.", "For light polarised in the direction in which the crystal conducts best, the ε₂ of the transitions between bands is already over 1 at 0.3 eV, the lowest energy that is looked at, so no onset is given. A clear window, in which it stays under 1 just above the plasmon, is looked for only where the plasmon lies under 5 eV.", "At 633 nm, by axis, ε is −9.5 + 20i nearly perpendicular to the ab plane, −5.6 + 15i along b and 1.2 + 18i at 10° from a. Depending on the polarisation, the reflectance runs from 51 to 64%, a contrast of 12 points by the unrounded values.", "The absorption of a small sphere of it in water has no strong, clear peak between 0.5 and 5 eV, but rises to 75 μm² per μm³ by 5 eV. The sphere's plasmon needs ε₁ near −3.5 and a small ε₂.", "From 1.70 eV to 2.28 eV, ε₁ is negative for one polarisation and positive for another, and that is the widest of several such stretches. But to count as hyperbolic it has to be larger in size than ε₂ in both, and no such range is 0.05 eV wide. Within that stretch it comes nearest at 2.08 eV, where ε is −8.5 + 17i at 23° from c and 1.4 + 17i at 14° from a."]}, "run_times": {"this_property": ["r²SCAN single point with independent-particle optics (9 atoms, 432 k-points, 216-point k-mesh for the optics, 149 bands, k·p interpolation between the k-points): 52 s on 16 vCPUs (AMD EPYC)."]}}